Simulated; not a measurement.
{"formula": "BiCd2ZrO6", "space_group": "R3", "property": "magnetic ground state among collinear orders", "method": {"name": "r²SCAN", "program": "dft", "known_error": "On oxides and halides that come out as metals without a U in our tests, it told rightly whether a magnet has a net moment or is an antiferromagnet in 25 of 44, and gave moments to 32 of 38 that have no magnetic order. Its competing phases and elements may have used any of our builds. Put on one zero, their energies agreed within 0.13 meV per atom in nine of ten, but about one magnetic run in fifty ended in another state."}, "notes": ["The moments are spins alone, and a site's is that within a sphere whose radius is about 0.4 of its atom's shortest bond.", "A label such as O1 counts that element's sites, in the structure's order.", "The values with spin–orbit coupling rest on a further run, with no atom moved and the spins started along c. All the others leave it out.", "The polarisation is averaged over about 0.1 eV.", "Without a U, r²SCAN can turn an insulating oxide or halide with moments into a metal.", "r²SCAN can give a metal moments that are too large, or that the real one lacks, and can choose the wrong order."], "caution": "Some of these results are doubtful; see the notes after them.", "structure": {"cell": {"a": 5.675, "c": 14.792}, "sites": [["Bi", "3a", 0, 0, 0], ["Cd", "3a", 0, 0, 0.2229], ["Cd", "3a", 0, 0, 0.722], ["Zr", "3a", 0, 0, 0.5005], ["O", "9b", 0.008, 0.6268, 0.7679], ["O", "9b", 0.0231, 0.2981, 0.5978]], "relaxed_in": "r²SCAN", "starting_structure": "a calculated one from the Alexandria database"}, "values": {"magnetic_order": "ferromagnetic", "kind_of_order_is_decided_in_this_method": false, "net_moment_μB_per_formula_unit": 0.87, "magnetisation_T": 0.074, "site_moments_μB": {"Bi": 0.1, "O1": 0.09, "O2": 0.14}, "spin_polarisation_at_fermi_level_percent": 15, "with_spin_orbit": {"net_spin_moment_μB_per_formula_unit": 0.9}, "without_it_on_the_same_k_points": {"net_spin_moment_μB_per_formula_unit": 0.9}, "list_of_orders": [{"order": "parallel spins", "energy_meV_per_magnetic_atom": 0}, {"order": "no moments", "energy_meV_per_magnetic_atom": 3.2}]}, "ground_state": {"method": "r²SCAN", "program": "dft", "energy_above_hull_meV_per_atom": 75}, "notes_on_the_results": {"notes": ["By their coarse meshes of k-points, the list's energies can be several meV off.", "The magnetic order is undecided, since no order with opposed spins was tried. The values are for parallel spins.", "This is the lowest state found from two collinear starts. The list's distances and energies, per Bi or O atom, are from rougher runs with fewer k-points, on the structure relaxed from parallel spins. With the two compared states relaxed and with the full k-points, the best other state lies 2.5 meV per Bi or O atom higher.", "It isn't a half-metal: the majority spin has a gap of 2.67 eV, but the Fermi level lies 0.10 eV below it.", "By the formula's charges, its Bi has a partly filled s shell, so in the real crystal those ions may split into two valences, and have no moments. In our tests the lowest forms of BaBiO₃, SrBiO₃ and BiO₂ had two Bi sites and no moments."]}}